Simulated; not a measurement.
{"formula": "Zr6ZnBi", "space_group": "Pm-3", "property": "relaxed structure and formation energy", "method": {"name": "r²SCAN", "program": "our DFT code", "known_error": "On alloys and other crystals with few anions or none in our tests, it missed measured formation enthalpies by 0.05 eV per atom and volumes by 1.5% on average. Its competing phases and elements may have used any of our builds. Put on one zero, their energies agreed within 0.13 meV per atom in nine of ten, but about one magnetic run in fifty ended in another state."}, "notes": ["A learned potential took the relaxation's first steps, and DFT finished it. No distortion of lower symmetry was looked for, except any that an order of spins or orbitals brings, so the crystal may be unstable against one.", "The values with spin–orbit coupling rest on a further run, with no atom moved and the spins started along c. All the others leave it out. In our tests on six compounds, our DFT code and VASP differed by 0.01 eV per atom on average in the coupling's effect on the formation energy.", "The hull is built from a list of measured and predicted phases of these elements, in the same method. Most of those were relaxed by a learned potential and then loosely by DFT, which in a few left the potential's cell as it was.", "In our tests the cohesive energies of 22 transition metals missed by 0.4 eV per atom on average, and a compound carries its elements' errors in proportion.", "Without spin–orbit coupling, which lowers free atoms of Tl, Pb, Bi and Po, the cohesive energy is too high.", "The states at the Fermi level are averaged over about 0.1 eV.", "The formation energy is relative to ω-Zr (lower in r²SCAN than its usual form), hcp Zn and rhombohedral Bi.", "Our list of phases has no other structure of this formula, so none was compared."], "caution": "Some of these results are doubtful; see the notes after them.", "values": {"formation_energy_eV_per_atom": -0.181, "energy_above_hull_meV_per_atom": 92, "cohesive_energy_eV_per_atom": 4.92, "band_gap_eV": 0.0, "states_at_fermi_level_per_eV_per_atom": 0.94, "unenhanced_sommerfeld_coefficient_mJ_per_K2_per_mol_of_atoms": 2.21, "density_g_per_cm3": 7.76, "volume_Å3_per_atom": 21.98, "magnetic_order": "ferromagnetic", "kind_of_order_is_decided_in_this_method": false, "net_moment_μB_per_formula_unit": 1.2, "formation_energy_with_spin_orbit_eV_per_atom": -0.166, "band_gap_with_spin_orbit_eV": 0.0, "states_at_fermi_level_with_spin_orbit_per_eV_per_atom": 0.94, "dimensions_of_bonding": 3, "is_polar": false, "nearest_neighbours_Å": {"Zr–Zr": 2.72, "Zr–Zn": 3.11, "Zr–Bi": 3.15}, "neighbours": {"Zr": "10 Zr (1 at 2.72, 1 at 2.88 and 8 at 3.43 Å), 2 Zn at 3.11 Å and 2 Bi at 3.15 Å", "Zn": "12 Zr at 3.11 Å [distorted icosahedron]", "Bi": "12 Zr at 3.15 Å [icosahedron]"}, "lowest_mixture_of_other_formulas": [{"formula": "Zr6ZnBi2", "space_group": "P-62m", "share_of_atoms": 0.562, "formation_energy_eV_per_atom": -0.413, "structure_is_from": "OQMD"}, {"formula": "Zr", "share_of_atoms": 0.312}, {"formula": "ZrZn", "space_group": "Pm-3m", "share_of_atoms": 0.125, "formation_energy_eV_per_atom": -0.322, "structure_is_from": "the Materials Project"}], "energy_above_that_mixture_meV_per_atom": 92}, "structure": {"cell": {"a": 5.603}, "sites": [["Zr", "6f", 0.2426, 0, 0.5], ["Zn", "1a", 0, 0, 0], ["Bi", "1b", 0.5, 0.5, 0.5]], "relaxed_in": "r²SCAN", "before_relaxation": {"source": "a calculated one from the Alexandria database", "space_group": "Pm-3", "cell": {"a": 5.622}, "sites": [["Zr", "6f", 0.2434, 0, 0.5], ["Zn", "1a", 0, 0, 0], ["Bi", "1b", 0.5, 0.5, 0.5]]}}, "notes_on_the_results": {"notes": ["The magnetic order is undecided, since a rougher run with opposed spins, which are slight within the atomic spheres, ended near or below parallel spins and wasn't followed up. DFT often gives a metal weak moments that the real one lacks, so this one's may not be real."]}, "run_times": {"relaxation_and_ground_state": ["The learned potential PET-MAD, first guess at the structure, which DFT may not use (8 atoms): 11 s on 4 vCPUs (Intel Xeon).", "Our DFT code, r²SCAN single point, 8 runs (8 atoms): from 7 s (250 k-points, light settings) to 37 s (250 k-points, spin-polarised, light settings) on 4 vCPUs (AMD EPYC), summing to 2.1 min.", "Our DFT code, r²SCAN single point, 3 runs (16 atoms, spin-polarised, light settings): from 8 s (5×5×5 k-mesh) to 59 s (128 k-points) on 16 vCPUs (AMD EPYC), summing to 78 s.", "Our DFT code, r²SCAN relaxation (8 atoms, 250 k-points, spin-polarised, 5 steps): 9 s on 16 vCPUs (AMD EPYC).", "Our DFT code, r²SCAN single point with band energies (8 atoms, 500 k-points, bands at 98 k-points, spin-polarised): 16 s on 16 vCPUs (AMD EPYC).", "Our DFT code, r²SCAN single point with density of states (8 atoms, 5×5×5 k-mesh, 10×10×10 k-mesh for the density of states, spin-polarised): 12 s on 16 vCPUs (AMD EPYC).", "Our DFT code, r²SCAN+SOC single point with density of states (8 atoms, 5×5×5 k-mesh, 10×10×10 k-mesh for the density of states): 44 s on 16 vCPUs (AMD EPYC).", "Together these used 51 vCPU-minutes."]}}